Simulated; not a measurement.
{"formula": "CeCu2Si2", "space_group": "I4/mmm", "property": "the elastic constants, and the bulk, shear and Young's moduli, in a hybrid", "method": {"name": "small strains in a hybrid, starting from the crystal as relaxed in HSEsol", "program": "dft", "run_in": "HSEsol", "as_run": ["There are no reliable elastic constants in HSEsol. The change in r²SCAN's energies between the two k-meshes doesn't fit a stress that is linear in the strain, so it can't correct for the coarse k-mesh."], "in_general": "The crystal is strained slightly along each independent direction, in the hybrid that relaxed it and its own magnetic order. Each cell's atoms are relaxed on a coarse k-mesh, and r²SCAN's change of stress on a fine one corrects for that, except in a magnetic or correlated insulator, or where a strain nearly closes r²SCAN's gap. The moduli are Hill's means at 0 K. The DFT code relaxes the crystal and each strained cell's atoms, and gives the stresses. Our own scripts combine them and fit the constants."}, "caution": "Some of these results are doubtful; see the notes after them.", "structure": {"cell": {"a": 4.065, "c": 9.854}, "sites": [["Ce", "2a", 0, 0, 0], ["Cu", "4d", 0, 0.5, 0.25], ["Si", "4e", 0, 0, 0.3783]], "relaxed_in": "HSEsol", "starting_structure": "a measured one from the Crystallography Open Database"}, "values": {"bulk_modulus_in_GPa": null, "shear_modulus_in_GPa": null, "Young's_modulus_in_GPa": null}, "notes_on_the_results": {"notes": ["There are no reliable elastic constants in HSEsol. The change in r²SCAN's energies between the two k-meshes doesn't fit a stress that is linear in the strain, so it can't correct for the coarse k-mesh.", "A linear fit to the stresses all the same gives, in GPa, C₁₁ = 218, C₁₂ = 41.8, C₁₃ = 86.0, C₃₃ = 201, C₄₄ = 103, C₆₆ = 69.3 (atoms relaxed under strains of about 2%, x along a and y in the plane of a and b). Hill's mean of those gives a bulk modulus of 118 GPa and a shear modulus of 80.7 GPa. These numbers may be far off, and don't count as results."]}, "run_times": {"this_calculation": ["r²SCAN relaxation in a fixed cell for the elastic constants, 8 runs (5 atoms, 17×17×17 k-mesh, spin-polarised): from 75 s (3 steps) to 12 min (4 steps) on 16 vCPUs (AMD EPYC), summing to 35 min.", "r²SCAN relaxation in a fixed cell for the elastic constants, with its SCF unconverged (5 atoms, 17×17×17 k-mesh, spin-polarised): 6.1 min on 16 vCPUs (AMD EPYC).", "HSEsol relaxation in a fixed cell for the elastic constants, 5 runs (5 atoms, 147 k-points, spin-polarised): from 2.0 min (4 steps) to 4.5 h (6 steps) on 16 vCPUs, summing to 4.8 h.", "r²SCAN single point for the elastic constants, 14 runs (5 atoms, spin-polarised): from 15 s (147 k-points) to 81 s (243 k-points) on 4 vCPUs (AMD EPYC), summing to 9.2 min.", "r²SCAN single point for the elastic constants, 7 runs (5 atoms, 17×17×17 k-mesh, spin-polarised): 47 s to 6.7 min each on 16 vCPUs, summing to 20 min.", "HSEsol single point for the elastic constants, 4 runs (5 atoms, 243 k-points, spin-polarised): 3.4 to 11 min each on 16 vCPUs (AMD EPYC), summing to 31 min.", "Together these used 101 vCPU-hours."]}}